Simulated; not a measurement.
{"formula": "ScCoP", "space_group": "P2_1/m", "property": "plasma frequency and Fermi velocity", "method": {"name": "r²SCAN", "program": "The DFT code and BoltzTraP2 26.3.1", "known_error": "In our tests on 28 metals, its plasma frequencies missed the measured ones by 13% in the median and were mostly too high, most of all in the magnets Fe and FeSn, at 1.7 and 2.6 times the measured."}, "notes": ["BoltzTraP2 interpolated the bands from 637 irreducible k-points. The sums over the Fermi surface are at 300 K, without spin–orbit coupling. The plasma frequency is Drude's, unscreened. All electrons are taken to have one mean free path λ, which isn't calculated. Correlations that make electrons heavier are left out.", "These are the figures of the magnetic order that is given, and can change much with that order.", "The remaining notes are on the crystal's structure and ground state.", "r²SCAN puts the magnetic metals Cr, Fe and Co too low in energy beside many of their compounds, so one that has been made can seem unstable, most of all where that element is among its competing phases.", "r²SCAN can give a metal moments that are too large, or that the real one lacks, and can choose the wrong order."], "caution": "The crystal's structure or ground state is in some doubt; see the notes after the results.", "structure": {"cell": {"a": 6.209, "b": 3.727, "c": 10.645, "beta": 89.93}, "sites": [["Sc", "2e", 0.0108, 0.25, 0.2026], ["Sc", "2e", 0.5108, 0.25, 0.1256], ["Sc", "2e", 0.6589, 0.25, 0.4231], ["Co", "2e", 0.0118, 0.25, 0.5873], ["Co", "2e", 0.1502, 0.25, 0.961], ["Co", "2e", 0.6521, 0.25, 0.7056], ["P", "2e", 0.2239, 0.25, 0.4092], ["P", "2e", 0.2771, 0.25, 0.75], ["P", "2e", 0.7809, 0.25, 0.9263]], "relaxed_in": "r²SCAN", "starting_structure": "a calculated one from the Alexandria database"}, "values": {"plasma_frequency_eV": 1.85, "rms_fermi_velocity_1e5_m_per_s": 2.16, "resistivity_times_mean_free_path_1e-16_ohm_m2": 35.8, "lowest_plasma_frequency_eV": 1.17, "highest_plasma_frequency_eV": 2.72, "resistivity_times_mean_free_path_along_best_axis_1e-16_ohm_m2": 18.8, "resistivity_times_mean_free_path_along_worst_axis_1e-16_ohm_m2": 68.8, "spin_polarisation_of_current_percent": 16}, "ground_state": {"method": "r²SCAN", "program": "dft", "energy_above_hull_meV_per_atom": 25, "magnetic_order": "ferromagnetic"}, "notes_on_the_results": {"notes": ["The plasma frequency is 2.72 eV along b, 1.24 at 23° from the normal to the bc plane and 1.17 at 8° from [101], with a root mean square of 1.85.", "The resistivity times λ is 18.8 × 10⁻¹⁶ Ω m² along b, 62.3 at 24° from the normal to the bc plane and 68.8 at 6° from [101], with a harmonic mean of 35.8.", "The mean plasma frequency is 1.41 eV for the majority spin and 1.20 eV for the minority spin, which add in squares. In these sums the two spins have 0.12 and 0.27 states per eV and atom, with root-mean-square velocities of 3.00 and 1.67 × 10⁵ m/s. With one relaxation time, the current's spin polarisation is 16%, in favour of the majority spin.", "The remaining notes are on the crystal's structure and ground state.", "The crystal lies 25 meV per atom above another structure of this formula, one from the Materials Project in space group Pnma."]}, "run_times": {"this_property": ["r²SCAN single point with band energies, 6 runs (18 atoms, 336 k-points, spin-polarised): from 38 s (bands at 95 k-points) to 2.9 min (bands at 320 k-points) on 16 vCPUs, summing to 9.9 min.", "BoltzTraP2, band interpolation and Boltzmann transport, 3 runs (18 atoms): from 4 s (17 bands, 95 irreducible k-points) to 5 s (18 bands, 637 irreducible k-points) on 4 vCPUs (AMD EPYC), summing to 13 s.", "Together these used 2.7 vCPU-hours."]}}